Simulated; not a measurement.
{"formula": "CuS", "space_group": "F-43m", "property": "plasma frequency and Fermi velocity", "method": {"name": "r²SCAN", "program": "The DFT code and BoltzTraP2 26.3.1", "known_error": "In our tests on 28 metals, its plasma frequencies missed the measured ones by 13% in the median and were mostly too high, most of all in the magnets Fe and FeSn, at 1.7 and 2.6 times the measured."}, "notes": ["BoltzTraP2 interpolated the bands from 195 irreducible k-points. The sums over the Fermi surface are at 300 K, without spin–orbit coupling. The plasma frequency is Drude's, unscreened. All electrons are taken to have one mean free path λ, which isn't calculated. Correlations that make electrons heavier are left out."], "caution": "The crystal's structure or ground state is in some doubt; see the notes after the results.", "values": {"plasma_frequency_eV": 5.91, "rms_fermi_velocity_1e5_m_per_s": 5.27, "resistivity_times_mean_free_path_1e-16_ohm_m2": 7.78}, "measured": ["Measured on CuS (P63/mmc): plasma energy 4.02 eV (nanostructure, Drude fit).", "Measured on CuS (P63/mmc): plasma energy 4.5 eV (nanostructure, Drude fit)."], "structure": {"cell": {"a": 5.165}, "sites": [["Cu", "4a", 0, 0, 0], ["S", "4c", 0.25, 0.25, 0.25]], "relaxed_in": "r²SCAN", "starting_structure": "a calculated one from the Materials Project"}, "ground_state": {"method": "r²SCAN", "program": "dft", "energy_above_hull_meV_per_atom": 15, "magnetic_order": "none"}, "notes_on_the_results": {"notes": ["On their own k-mesh, these sums have 0.83 states per eV and atom at the Fermi level.", "The remaining notes are on the crystal's structure and ground state.", "The crystal lies 15 meV per atom above another structure of this formula, one from our own calculations in space group R-3m.", "Another structure of this formula, a measured one (COD 9009723) in space group P6_3/mmc, lies 7 meV per atom below the crystal."]}, "run_times": {"this_property": ["r²SCAN single point with band energies, 3 runs (2 atoms, 11×11×11 k-mesh): from 5 s (bands at 84 k-points) to 16 s (bands at 320 k-points) on 4 vCPUs (Intel Xeon), summing to 32 s.", "BoltzTraP2, band interpolation and Boltzmann transport, 2 runs (2 atoms, 3 bands): 9 s (84 irreducible k-points) and 9 s (195 irreducible k-points) on 4 vCPUs (AMD EPYC).", "Together these used 3.3 vCPU-minutes."]}}